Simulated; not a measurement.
{"title": "Selective deposition: a molecule's loss from a full layer of MeSH [methanethiol] on bare W(110), by H₂ [hydrogen]", "notation": "A star marks what is bound to the surface. Where an atom or a bond is called the face's, it may be the layer's.", "scope": "Only a few sorts of loss were searched, and “the by-product” is whatever leaves the layer. The co-reactant has to react within the layer. Any that splits elsewhere on the metal and diffuses in is left out. No other isomer of what leaves was searched.", "series": [{"series": "Selective deposition: a molecule's loss from a layer of MeSH [methanethiol] on each surface, by H₂ [hydrogen]", "what_changes": "the surface"}, {"series": "Selective deposition: a molecule's loss from a layer of each inhibitor on bare W(110), by H₂ [hydrogen]", "what_changes": "the inhibitor"}, {"series": "Selective deposition: a molecule's loss from a layer of MeSH [methanethiol] on bare W(110), by each co-reactant", "what_changes": "the co-reactant"}], "method": {"slab": "The slab was cut from the bulk crystal, with 4 atomic layers. The lowest 2 are held at the bulk's places. Its pattern was then repeated in a wider cell. It carries a layer of CH₃S from MeSH, held by S–W bonds (MeSH → CH₃S* + ½ H₂), with 12 in the cell, or 8.1 per nm². Learned potentials proposed that packing, and it's full by our own criterion. For each sort of loss up to three molecules were tried, from the half that the potential finds better held (or the nearest pairs, for a disulfide), and the easiest is given. A weaker one may go sooner, and the last ones later. For this record DFT relaxed all but the 42 held atoms of the slab's 144 (W₈₄C₁₂H₃₆S₁₂), in a periodic cell of 12.94 by 12.94 Å at 118° (1.48 nm²) that is 27.5 Å high.", "dft": "Plane-wave PAW DFT, with a cutoff of 510 eV (around which the plane waves fade out), a 2×2 mesh of k-points shifted from Γ by 0.5 and 0.5 of a step, Gaussian smearing of 0.2 eV and a dipole correction. Each gas is one molecule in a box, at the same cutoff. Structures were converged on r²SCAN+rVV10's own forces, to 0.03 eV/Å unless a doubt says otherwise, by our optimiser, in which a learned potential only chooses the next point. Each energy is then a single point with a search for lower electronic states, magnetic ones included. The values in optB88-vdW, rev-vdW-DF2 and RPBE are such single points on r²SCAN+rVV10's structures, and not those methods' own minima or saddles. RPBE has no dispersion term, so can put a state that dispersion binds, as it does a large adsorbed molecule, far too high.", "search_for_poses": "The bound state is the lowest unreacted one that the searches for reactions met, so only places near the reacting sites were tried.", "search_for_reactions": "The sorts of reaction were chosen by rule, from the molecule's groups and the face's sites. Each was searched with the potential PET-MAD (PET-MAD-S 1.6, learned from r²SCAN without spin), with D3(BJ) added, from many docked starts at a few sites of each kind, by climbing from half-made bonds and by driving them. DFT followed the likeliest paths of the likeliest sorts, going by their tops and by how firmly their products are held. A product is its own path's, and a lower one may lie at another site. A saddle has a negative curvature in DFT, and was followed down on both sides. No barrier was searched for between the gas, the bound state and a path's own start. A lower path, or another reaction altogether, may exist.", "warnings": "The optimiser's points go through the program's interface for dynamics, which can warn of a trajectory's energy whenever the search jumps to an unrelated structure. A real change of electronic state at a given structure shows against its single point, and is then listed as a doubt.", "states": "All of these are r²SCAN+rVV10's, unless a key names another method. An atom's number is its place in the cell, and a bonded neighbour is any atom within about 1.3 times the sum of the covalent radii, which at a saddle can be a mere contact. Energies count from the surface before the step, with any arriving gas far away. An imaginary wavenumber is from DFT's curvature along a direction that the optimiser's model gave, so its size is a lower limit. Where a molecule has no bound empty level, its LUMO is a state of its box. The dipole is the whole cell's, and is positive where its positive end is on top. Lists of vibrations hold the other atoms still, and so can give a smaller imaginary one. Positions are those of the molecule and the atoms that hold it, with the vacuum along +z."}, "known_errors": ["This method's transition states missed our check against measurements: r²SCAN+rVV10 put 18 of 19, mostly of small molecules on silicon and metals, lower against the gas than experiments do, and was off by 0.38 eV on average (76% of their mean size, or 3.7 decades in a rate at 250 °C), and rev-vdW-DF2 by 0.30 eV (59%). A second check judged r²SCAN+rVV10's mean errors by pass marks that we fixed beforehand. Its measurements are mostly of small molecules, and its desorptions mostly of weakly bound ones, near 200 K. The 55 free-energy barriers to desorption from metals were 22% off, mostly too high, which passes, but is no better than guessing one value for all (rev-vdW-DF2 was 30% off, mostly too low, and misses). Without Au and Ag r²SCAN+rVV10's error is 32%, which would miss. The 31 on bare oxides and graphite were 18% off, which passes (rev-vdW-DF2 was 29% off, and misses). The 20 prefactors of desorption were 1.5 decades off, mostly too high, which only just passes, but is no better than guessing one value for all. The 16 free-energy barriers to a first reaction on metals were 26% off, mostly too low, which misses (rev-vdW-DF2 was 26% off, mostly too low, and misses). The 14 free-energy barriers to a layer's decomposition on metals were 51% off, mostly too high, which misses, and is no better than guessing one value for all (rev-vdW-DF2 was 50% off, and misses). The worst was four times too high, in a perfect layer that left its fragments no free site, and 3 more layers gave no value. The 10 chances that a precursor reacts at a collision were 4.2 decades off, too high in 8, which misses, and is no better than guessing one value for all (rev-vdW-DF2 was 4.0 decades off, too high in 8, and misses). About half of those references are our estimates from the dose that saturates a face, whereas the calculation is for its best site. The 12 chances that H₂ or CH₄ reacts at a collision with a metal were 1.6 decades off, too high in 12, which passes (rev-vdW-DF2 was 1.0 decades off, too high in 10, and passes). The 43 full layers' densities were 27% off, which misses. On metals the outcome was right for 42 of 43 molecules that react on heating, and 18 of 27 that leave whole, which misses. Another 5 of its slowest cases hadn't ended. No rate was checked for a precursor of Mo, Ru or Hf, on a native oxide, or for any precursor on a layer.", "Outside the rates, energies are electronic ones, extrapolated to no smearing, with no zero-point, thermal or entropy terms and no spin–orbit coupling. They hold for this slab and coverage, and the slab's size wasn't varied for this case.", "The layer is one small, perfect patch, and its neighbours' rearranging adds noise to every energy. A molecule beside a gap, a step or an earlier loss may go much sooner. One that has made further bonds to the face or to its neighbours, which this layer leaves out, may go much later.", "These are calculated steps on ideal slabs, and no forecast of whether or where a film grows, even where the methods agree. A rule that we built on such steps called 22 of 50 published cases of selective deposition rightly (44%), where always saying “no selectivity” gets 25."], "doubts": ["Some of these results are doubtful; see the notes after them."], "binding": {"value": {"quantity": "adsorption energy, which is negative where it binds. With its sign turned it's the barrier to desorption, if none lies in the way of adsorption", "eV": {"r²SCAN+rVV10": -0.06, "optB88-vdW": -0.08, "rev-vdW-DF2": -0.06, "RPBE": 0.07}, "agreement": "The slab's 3 methods with dispersion agree on the sign, and span 0.02 eV, about a value near zero. RPBE, without dispersion, has the opposite sign to r²SCAN+rVV10."}, "held_by": "no bond or hydrogen bond, going by distances", "shortest_distances_Å": {"its H to the face's H": 2.38}, "states": {"the surface alone": {"bonded_neighbours_Å": {"H118": "C115 1.09", "H124": "C120 1.09"}, "bader_charges_e": {"H118": 0.03, "H124": 0.05}, "work_function_eV": 2.68, "dipole_e_Å": 1.95}, "the free molecule": {"bonded_neighbours_Å": {"H145": "H146 0.74"}, "bader_charges_e": {"H145": 0.0}, "homo_lumo_gap_eV": {"r²SCAN+rVV10": 10.91}}, "the bound molecule": {"bonded_neighbours_Å": {"H118": "C115 1.09", "H124": "C120 1.09", "H145": "H146 0.74"}, "bader_charges_e": {"H118": -0.01, "H124": 0.05, "H145": 0.0, "sum over the atoms from the gas": 0.0}, "work_function_eV": 2.67, "dipole_e_Å": 1.96}}, "vibrations": {"method": "r²SCAN+rVV10, harmonic, with imaginary wavenumbers written as negative", "moving_atoms": "H2", "zero_point_energy_less_the_reactants_eV": 0.05, "wavenumbers_per_cm": [4373, 278, 209, 179, 137, 123]}, "positions_Å": "C115 8.97 4.71 16.04; H118 8.64 4.23 16.97; C120 11.68 0.91 16.16; H124 10.79 1.44 16.49; H145 8.79 1.93 17.67; H146 8.69 1.94 18.41"}, "reactions": [{"sort": "the group's replacement by the co-reactant", "equation": "CH₃S* + H₂ → MeSH + H*", "reacting_bonds": {"where_the_path's_search_began": "at a W atom bonded to two S and ten W, for the third molecule that was tried", "bonds_to_form": ["H146–S96"], "bonds_to_break": ["H145–H146"], "pairs_that_the_search_drew_together": ["H145–W84"], "bonds_free_to_break_or_stay": ["S96–W83", "S96–W84"]}, "outcome": "Two saddles were found on the path.", "doubts": ["Some of these results are doubtful; see the notes after them."], "values": [{"quantity": "barrier, from the bound molecule to the highest saddle", "eV": {"r²SCAN+rVV10": 1.32, "optB88-vdW": 1.43, "rev-vdW-DF2": 1.33, "RPBE": 1.57}, "agreement": "The slab's 3 methods with dispersion span 0.11 eV, or 8% of r²SCAN+rVV10's value."}, {"quantity": "energy of the highest saddle, from the reactants apart", "eV": {"r²SCAN+rVV10": 1.26, "optB88-vdW": 1.35, "rev-vdW-DF2": 1.27, "RPBE": 1.64}, "agreement": "The slab's 3 methods with dispersion agree on the sign, and span 0.09 eV, or 7% of r²SCAN+rVV10's value. RPBE, without dispersion, has the same sign as r²SCAN+rVV10."}, {"quantity": "reaction energy with all the products on the surface, from the reactants apart", "eV": {"r²SCAN+rVV10": 0.5, "optB88-vdW": 0.75, "rev-vdW-DF2": 0.69, "RPBE": 0.97}, "agreement": "The slab's 3 methods with dispersion agree on the sign, and span 0.25 eV, or 50% of r²SCAN+rVV10's value. RPBE, without dispersion, has the same sign as r²SCAN+rVV10."}, {"quantity": "reaction energy with the by-product in the gas, from the reactants apart", "eV": {"r²SCAN+rVV10": 0.77, "optB88-vdW": 0.74, "rev-vdW-DF2": 0.73, "RPBE": -0.41}, "agreement": "The slab's 3 methods with dispersion agree on the sign, and span 0.04 eV, or 5% of r²SCAN+rVV10's value. RPBE, without dispersion, has the opposite sign to r²SCAN+rVV10."}, {"quantity": "desorption energy of the by-product, which includes the surface's relaxation afterwards, with no barrier searched for", "eV": {"r²SCAN+rVV10": 0.27, "optB88-vdW": -0.01, "rev-vdW-DF2": 0.04, "RPBE": -1.38}, "agreement": "The slab's 3 methods with dispersion lie on both sides of zero, and span 0.28 eV, or 104% of r²SCAN+rVV10's value. RPBE, without dispersion, has the opposite sign to r²SCAN+rVV10."}], "states": [{"state": "the path's start", "is": "a minimum", "energy_eV": 0.72, "lengths_Å": {"H146–S96": 3.2, "H145–H146": 0.74, "H145–W84": 2.92, "S96–W83": 2.41, "S96–W84": 2.58}}, {"state": "saddle 1", "is": "a saddle", "energy_eV": 1.26, "lengths_Å": {"H146–S96": 2.33, "H145–H146": 0.78, "H145–W84": 2.2, "S96–W83": 2.42, "S96–W84": 2.61}, "angles_deg": {"H145–H146–S96": 135, "W83–S96–H146": 106, "W84–S96–H146": 54}, "imaginary_wavenumber_per_cm": 586, "bonded_neighbours_Å": {"W83": "S96 2.42, 10 W at 2.68 to 3.16", "W84": "S141 2.42, S96 2.61, 10 W at 2.74 to 3.31", "S96": "C95 1.85, W83 2.42, W84 2.61", "H145": "H146 0.78", "H146": "H145 0.78"}, "bader_charges_e": {"W83": 0.28, "W84": 0.46, "S96": -0.52, "H145": -0.04, "H146": -0.04}, "work_function_eV": 2.64, "dipole_e_Å": 1.98}, {"state": "intermediate 1", "is": "a minimum", "energy_eV": 0.97, "lengths_Å": {"H146–S96": 2.27, "H145–H146": 1.09, "H145–W84": 1.83, "S96–W83": 2.42, "S96–W84": 2.54}, "other_bonds_since_the_reactants": "W80–H145, W81–H145 and W84–H146 formed"}, {"state": "saddle 2", "is": "a saddle", "energy_eV": 1.19, "lengths_Å": {"H146–S96": 1.65, "H145–H146": 1.68, "H145–W84": 1.83, "S96–W83": 2.42, "S96–W84": 2.71}, "angles_deg": {"H145–H146–S96": 139, "W83–S96–H146": 98, "W84–S96–H146": 40}, "imaginary_wavenumber_per_cm": 436, "bonded_neighbours_Å": {"W83": "S96 2.42, 10 W at 2.67 to 3.16", "W84": "H146 1.78, H145 1.83, S141 2.47, S96 2.71, 10 W at 2.77 to 3.26", "S96": "H146 1.65, C95 1.85, W83 2.42, W84 2.71", "H145": "W84 1.83, W80 1.98, W81 2.05", "H146": "S96 1.65, W84 1.78"}, "bader_charges_e": {"W83": 0.23, "W84": 0.47, "S96": -0.29, "H145": -0.41, "H146": -0.08}, "work_function_eV": 2.61, "dipole_e_Å": 2.01, "other_bonds_since_the_reactants": "W80–H145 and W81–H145 formed"}, {"state": "the path's end", "is": "a minimum", "energy_eV": 0.5, "lengths_Å": {"H146–S96": 1.34, "H145–H146": 2.45, "H145–W84": 1.87, "S96–W83": 2.57, "S96–W84": 3.76}, "bonded_neighbours_Å": {"W83": "H145 2.07, S96 2.57, 10 W at 2.66 to 3.21", "W84": "H145 1.87, S141 2.44, 10 W at 2.66 to 3.19", "S96": "H146 1.34, C95 1.83, W83 2.57", "H145": "W84 1.87, W80 1.91, W83 2.07", "H146": "S96 1.34"}, "bader_charges_e": {"W83": 0.28, "W84": 0.4, "S96": -0.01, "H145": -0.46, "H146": -0.01}, "work_function_eV": 2.53, "dipole_e_Å": 2.07, "other_bonds_since_the_reactants": "W77–S91, W80–H145 and W83–H145 formed"}, {"state": "the surface after the step", "is": "a minimum", "lengths_Å": {"H145–W84": 1.9}, "bonded_neighbours_Å": {"W83": "H145 2.04, 10 W at 2.65 to 3.15", "W84": "H145 1.90, S141 2.44, 10 W at 2.69 to 3.23", "H145": "W84 1.90, W80 2.03, W83 2.04"}, "bader_charges_e": {"W83": 0.15, "W84": 0.39, "H145": -0.47}, "work_function_eV": 2.82, "dipole_e_Å": 1.83, "other_bonds_since_the_reactants": "W80–H145 and W83–H145 formed"}, {"state": "the leaving gas", "is": "a molecule of CH₄S", "lengths_Å": {"H146–S96": 1.34}, "bonded_neighbours_Å": {"S96": "H146 1.34, C95 1.81", "H146": "S96 1.34"}, "bader_charges_e": {"S96": 0.02, "H146": -0.05}, "homo_lumo_gap_eV": {"r²SCAN+rVV10": 5.4}}], "vibrations_at_its_top": {"method": "r²SCAN+rVV10, harmonic, with imaginary wavenumbers written as negative", "moving_atoms": "CH5SW", "zero_point_energy_less_the_reactants_eV": 0.1, "wavenumbers_per_cm": [3719, 3133, 3103, 3002, 1447, 1435, 1279, 925, 916, 871, 692, 605, 575, 339, 308, 281, 277, 215, 186, 154, 142, 119, 114, -587]}, "positions_Å": {"saddle 1": "W83 -3.28 9.77 12.64; W84 -3.45 12.50 12.92; C95 -4.33 10.50 15.99; S96 -2.93 10.77 14.81; H97 -4.36 11.30 16.73; H98 -5.27 10.43 15.44; H99 -4.13 9.56 16.49; H145 -4.98 12.84 14.46; H146 -4.43 12.55 14.93", "the surface after the step": "W80 -5.92 11.41 12.63; W83 -3.28 9.84 12.60; W84 -3.44 12.54 12.68; H145 -4.25 11.21 13.76"}, "notes_on_the_results": {"doubts": ["The path's start lies 0.78 eV above the adsorbed complex. No path up to it was converged, so a higher saddle may lie there."]}}], "rates": {"about": "Rates are by transition-state theory, from each named method's energies on r²SCAN+rVV10's structures, with a value for each temperature. The spread is the range of the methods' logarithms. rev-vdW-DF2 and optB88-vdW are close kin, so their agreement shows little. Gases are ideal, with their translation, rigid rotation, symmetry number and spin. Calculated vibrations are r²SCAN+rVV10's harmonic ones, of the whole molecule and of the surface's light atoms that it engages. A small imaginary one counts as real, and any under 50 cm⁻¹ is raised to that. Every site is taken to cover 0.2 nm², to match the calculated one, to ignore its neighbours and to trap each molecule that strikes it while it's empty. Desorption follows from that by detailed balance. “At once” marks a constant over kT/h, about 10¹³ s⁻¹, where this theory fails and no spread is given. A reaction's rate is how fast an unreacted site is converted for good, if that were its only reaction. A layer's group that leaves as a molecule counts as lost only once it's in the gas. The rate includes the wait for a molecule, so it can't exceed the collisions, and methods that all reach that limit may still differ on the barrier. Tunnelling, other conformers and a weakly bound molecule's free gliding are left out, so the spread isn't the whole error. These are single steps on an ideal face, and not rates of growth.", "celsius": [150, 250, 350, 450], "gas_pressure_Pa": 10, "log10_collisions_with_a_site_per_second": [5.3, 5.2, 5.2, 5.1], "the_whole_molecule": {"vibrations": "calculated", "entropy_of_adsorption_J_per_mol_K_at_250_C_and_1_bar": -75, "desorption": {"log10_rate_constant_per_second": {"r²SCAN+rVV10": ["at once", "at once", "at once", 13.1], "rev-vdW-DF2": ["at once", "at once", "at once", 13.1], "optB88-vdW": ["at once", 13.0, 13.0, 12.9], "spread": [null, null, null, 0.2]}}, "log10_share_of_sites_taken_if_it_did_not_react": {"r²SCAN+rVV10": [-8.0, -8.0, -8.0, -7.9], "rev-vdW-DF2": [-8.0, -8.0, -8.0, -8.0], "optB88-vdW": [-7.8, -7.8, -7.8, -7.8], "spread": [0.2, 0.2, 0.2, 0.2]}}, "reactions": [{"equation": "CH₃S* + H₂ → MeSH + H*", "vibrations": "calculated", "over_its_transition_state_from_the_bound_molecule": {"log10_prefactor_per_second_at_250_C": 11.0, "arrhenius_activation_energy_eV_at_250_C": {"r²SCAN+rVV10": 1.32, "rev-vdW-DF2": 1.32, "optB88-vdW": 1.42}, "log10_rate_constant_per_second": {"r²SCAN+rVV10": [-4.7, -1.7, 0.3, 1.8], "rev-vdW-DF2": [-4.8, -1.8, 0.3, 1.8], "optB88-vdW": [-6.0, -2.7, -0.5, 1.1], "spread": [1.3, 1.0, 0.8, 0.7]}}, "log10_reverse_rate_constant_per_second": {"r²SCAN+rVV10": [4.3, 6.0, 7.2, 8.0], "rev-vdW-DF2": [6.5, 7.8, 8.7, 9.3], "optB88-vdW": [6.3, 7.6, 8.5, 9.2], "spread": [2.2, 1.8, 1.5, 1.3]}, "desorption_of_its_by_product": "at once", "log10_chance_that_a_colliding_molecule_reacts_before_it_leaves": {"r²SCAN+rVV10": [-18.0, -14.9, -12.8, -11.3], "rev-vdW-DF2": [-18.1, -15.0, -12.9, -11.4], "optB88-vdW": [-19.0, -15.7, -13.5, -11.9], "spread": [1.0, 0.8, 0.7, 0.6]}, "log10_rate_per_site_per_second": {"r²SCAN+rVV10": [-12.7, -9.7, -7.6, -6.1], "rev-vdW-DF2": [-12.8, -9.8, -7.7, -6.2], "optB88-vdW": [-13.7, -10.5, -8.3, -6.7], "spread": [1.0, 0.8, 0.7, 0.6]}}]}, "notes_on_the_results": {"doubts": ["The layer is crowded, in that its weakest molecule gains 1.6 eV less than a lone one in r²SCAN+rVV10. Any one molecule's loss can relieve that, so a fast loss may only thin the layer."]}, "run_times": ["r²SCAN+rVV10 relaxation, with the learned potential PET-MAD choosing the steps, 7 runs (140 to 146 atoms): 206 to 868 s each on 16 vCPUs (AMD EPYC, Intel Xeon).", "r²SCAN+rVV10 single point, with a search for lower electronic states, 12 runs (140 to 146 atoms): 946 to 2,912 s each on 16 vCPUs (AMD EPYC, Intel Xeon).", "r²SCAN+rVV10 relaxation of a molecule in the DFT code, with the learned potential PET-MAD choosing the steps, 2 runs (2 to 6 atoms): 15 to 17 s each on 8 vCPUs (AMD EPYC).", "r²SCAN+rVV10 single point of a molecule in the DFT code, with a search for lower electronic states, 2 runs (2 to 6 atoms): 15 to 22 s each on 8 vCPUs (AMD EPYC).", "search for the step's paths with the learned potential PET-MAD and D3(BJ) (146 atoms): 3,176 s on 32 vCPUs (Intel Xeon).", "r²SCAN+rVV10 search for saddles and their ends in the DFT code, with the learned potential PET-MAD choosing the steps, 3 runs (146 atoms): 1,906 to 3,091 s each on 16 vCPUs (AMD EPYC, Intel Xeon).", "anneals by molecular dynamics, and relaxations with a learned potential, and not DFT (140 atoms): 61 s on one shared H100.", "rev-vdW-DF2 single point of a molecule in the DFT code, with a search for lower electronic states, 2 runs (2 to 6 atoms): 9 to 93 s each on 8 vCPUs (AMD EPYC, Intel Xeon).", "optB88-vdW single point of a molecule in the DFT code, with a search for lower electronic states, 2 runs (2 to 6 atoms): 10 to 94 s each on 8 vCPUs (AMD EPYC, Intel Xeon).", "RPBE single point of a molecule in the DFT code, with a search for lower electronic states, 2 runs (2 to 6 atoms): 5 to 70 s each on 8 vCPUs (AMD EPYC, Intel Xeon).", "rev-vdW-DF2 single point, with a search for lower electronic states (144 atoms): 822 s on 16 vCPUs (Intel Xeon).", "optB88-vdW single point, with a search for lower electronic states (144 atoms): 738 s on 16 vCPUs (Intel Xeon).", "RPBE single point, with a search for lower electronic states (144 atoms): 798 s on 16 vCPUs (Intel Xeon).", "rev-vdW-DF2 single points on 5 structures in the DFT code, with a search for lower electronic states (146 atoms): 2,394 s on 16 vCPUs (AMD EPYC).", "optB88-vdW single points on 5 structures in the DFT code, with a search for lower electronic states (146 atoms): 2,958 s on 16 vCPUs (AMD EPYC).", "RPBE single points on 5 structures in the DFT code, with a search for lower electronic states (146 atoms): 2,884 s on 16 vCPUs (AMD EPYC).", "r²SCAN+rVV10 force constants by finite differences in the DFT code, 6 runs (140 to 146 atoms): 312 to 6,133 s each on 16 vCPUs (AMD EPYC, Intel Xeon).", "r²SCAN+rVV10 force constants by finite differences in the DFT code, 2 runs (2 to 6 atoms): 29 to 491 s each on 8 vCPUs (AMD EPYC, Intel Xeon)."]}